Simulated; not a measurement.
{"formula": "SrZnCl4", "space_group": "I4_1/a", "property": "band gap", "method": {"name": "HSE06, without phonons or spin–orbit coupling, but for the values that name the coupling", "program": "dft"}, "caution": "The crystal's structure or ground state is in some doubt; see the notes after the results.", "values": {"band_gap_eV": 6.06, "gap_type": "direct", "valence_top_at": "Γ", "conduction_bottom_at": "Γ", "least_direct_gap_eV": 6.06, "band_gap_with_spin_orbit_eV": 6.03}, "structure": {"origin_choice": 2, "cell": {"a": 6.468, "c": 14.276}, "sites": [["Sr", "4a", 0, 0.25, 0.125], ["Zn", "4b", 0, 0.25, 0.625], ["Cl", "16f", 0.1572, 0.0078, 0.2927]], "relaxed_in": "r²SCAN+rVV10", "starting_structure": "a calculated one from the Materials Project"}, "ground_state": {"method": "r²SCAN+rVV10", "program": "dft", "energy_above_hull_meV_per_atom": 0, "band_gap_eV": 5.21, "magnetic_order": "none"}, "notes_on_the_results": {"notes": ["The gap with spin–orbit coupling is HSE06's, less the 0.03 eV that the coupling takes from the gap in r²SCAN on this structure.", "The remaining notes are on the crystal's structure and ground state.", "Only estimates put some other structures of this formula higher, so one may still be lower. They rest partly on a stored DFT result in the DFT code's r²SCAN, shifted by a fit to the scale of the DFT code's r²SCAN+rVV10, and partly on a structure that a learned potential relaxed, and DFT didn't."], "on_the_method": {"known_error": "In our tests on 19 halides to which it gave over 6 eV, HSE06 was 2 eV narrower than the measured gap on average."}}, "run_times": {"this_property": ["HSE06 single point with band energies (12 atoms, 16 k-points, bands at 3 k-points): 16 s on 16 vCPUs (AMD EPYC).", "r²SCAN single point, 2 runs (12 atoms): 7 s (32 k-points) and 14 s (128 k-points) on 4 vCPUs (AMD EPYC).", "r²SCAN single point with band energies, 2 runs (12 atoms, 32 k-points): 7 s (bands at 3 k-points) and 16 s (bands at 49 k-points) on 4 vCPUs (AMD EPYC).", "r²SCAN+SOC single point with band energies (12 atoms, 32 k-points, with a search for the band edges over many further k-points): 14 s on 16 vCPUs (AMD EPYC).", "Together these used 11 vCPU-minutes.", "Of these, the runs added for a study of the band edges with spin–orbit coupling (methods run: r²SCAN, r²SCAN+SOC) used 6.7 vCPU-minutes.", "A calculation may also rest on runs that weren't added for it."]}}